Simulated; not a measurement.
{"formula": "LiH", "space_group": "Fm-3m", "property": "point defect", "of": {"defect": "Cr on Li's site"}, "method": {"name": "DD-RSH-CAM supercell at one k-point, with the atoms held where r²SCAN left them after a search in PBEsol, and corrected for its size", "program": "VASP 6.6.1, with our DFT code for the band gap and the permittivities, and pydefect 0.10.1 for the correction", "known_error": "Only four levels of V to Ni in semiconductors were checked, which were 0.5 eV from measured ones on average and up to 1.2."}, "notes": ["Where Cr has a partly filled d or f shell, its levels are less sure, since its structures and spins come from semilocal functionals, and a hybrid too can misplace such a shell.", "Only the nearest neighbours are listed, so longer bonds may be left out.", "The remaining notes are on the crystal's structure and ground state.", "The gap in r²SCAN is typically 20 to 30% too narrow, by our tests."], "caution": "Some of these results are doubtful; see the notes after them.", "values": {"host_band_gap_eV": 5.09, "stable_charges": [2, 0], "transition_levels": [{"charges": "+2/0", "above_valence_band_eV": 3.02, "below_conduction_band_eV": 2.07}]}, "structure": {"cell": {"a": 4.005}, "sites": [["Li", "4a", 0, 0, 0], ["H", "4b", 0.5, 0.5, 0.5]], "relaxed_in": "r²SCAN", "starting_structure": "a measured one, of the deuterated compound, from the Crystallography Open Database"}, "ground_state": {"method": "r²SCAN", "program": "our DFT code", "energy_above_hull_meV_per_atom": 0, "magnetic_order": "none"}, "notes_on_the_results": {"notes": ["Charges from +5 to −1 were calculated, in a supercell of 96 atoms whose images lie 9.8 Å apart. There, at one mean-value k-point, away from Γ, VASP relaxed 38 defect structures with PBEsol, and then, with r²SCAN, the best at each charge that the defect held. A relaxation stops, often at its first step in the second functional, once it is predicted to gain under 4 meV more in the first or 8 meV in the second, and that gain is counted. One that runs out of steps may have up to 50 meV left. The size correction (after Kumagai and Oba) uses a static permittivity of 13.4.", "VASP then ran DD-RSH-CAM on seven of the defect's structures and on the perfect cell, with the atoms held. Those are the states that were stable in r²SCAN or might become so, with any other spin that lay lowest in PBEsol but that neither of the two could hold, and the hybrid hasn't tested any other charge. The valence-band top is the perfect cell's highest level, moved by r²SCAN's step from its k-point to the true top, and the gap of 5.1 eV is DD-RSH-CAM's by our DFT code. DD-RSH-CAM's share of exact exchange falls from 100% at short range to 26% at long range, which is the inverse of the crystal's electronic permittivity, and is half way between at 0.4 Å.", "As the Fermi level rises through the gap, the defect's charge goes from +2 to 0. (+2/0) lies 3.02 eV above the valence-band top and 2.07 eV below the conduction-band bottom. It takes more than one electron at once (negative U), and there the charge +1 lies 0.23 eV higher. No negative state was found to be stable in the gap.", "Counting from the valence-band top, the study from r²SCAN's energies, in HSE06's gap of 4.0 eV, has (+5/+4) at 0.16 eV; (+4/+2) at 0.34 eV; (+2/+1) at 2.32 eV; (+1/0) at 3.10 eV. That puts (+5/+4) 3.81 eV, (+4/+2) 3.63 eV, (+2/+1) 1.65 eV and (+1/0) 0.87 eV below HSE06's conduction-band bottom.", "At a charge of +2, with three unpaired electrons and 93% of the atoms' spin on one Cr, it has 6 H at 1.74 to 1.77 Å, where Li had 6 H at 2.00 Å. At a charge of 0, with five unpaired electrons and 94% of the atoms' spin on one Cr, it has 6 H at 2.02 Å, where Li had 6 H at 2.00 Å.", "At a charge of +3, DD-RSH-CAM leaves a force of 0.9 eV/Å, net of any in the perfect cell, on an atom of a localised state that misses being stable by 0.19 eV, so that state might gain up to some tenths of an eV by relaxing.", "In r²SCAN another spin lay about as low at a charge of +1 and 0. The hybrid may not have been run with that spin, so such a charge may be more stable than it seems here.", "The remaining notes are on the crystal's structure and ground state.", "Its volume ends 5% smaller than in the measured structure from which it began, which is beyond the usual error."]}, "run_times": {"this_property": ["Our DFT code, r²SCAN DFPT permittivity and Born charges with their ground state (2 atoms, 8×8×8 k-mesh, 12×12×12 k-mesh for the density and further k-points of its own for the field's response): 8 s on 4 vCPUs (AMD EPYC).", "Our DFT code, RPA@r²SCAN dielectric matrix at one q-point with its ground state (2 atoms, 3×3×3 k-mesh, 144 empty bands, 150 eV screening cutoff): 1 s on 4 vCPUs (AMD EPYC).", "Our DFT code, DD-RSH-CAM single point (2 atoms, 7×7×7 k-mesh): 3 s on 16 vCPUs (Intel Xeon).", "Our DFT code, DD-RSH-CAM's screened stand-in single point with band energies (2 atoms, 7×7×7 k-mesh, bands at 1 k-point): 4 s on 16 vCPUs (Intel Xeon).", "Our DFT code, r²SCAN single point (2 atoms, 8×8×8 k-mesh): 3 s on 4 vCPUs (Intel Xeon).", "Our DFT code, HSE06 single point with band energies (2 atoms, 7×7×7 k-mesh, bands at 1 k-point): 3 s on 16 vCPUs (Intel Xeon).", "Our DFT code, r²SCAN single point with band energies (2 atoms, 10×10×10 k-mesh, bands at 4 k-points): 3 s on 4 vCPUs (Intel Xeon).", "Our DFT code, r²SCAN DFPT Γ-point phonons, permittivity and Born charges with their ground state (2 atoms, 8×8×8 k-mesh, 12×12×12 k-mesh for the density and further k-points of its own for the field's response): 8 s on 4 vCPUs (Intel Xeon).", "pydefect, finite-size charge corrections, 49 runs: 2 to 4 s each on 4 vCPUs (Intel Xeon), summing to 1.8 min.", "Its runs, timed or not, include those on the perfect crystal, and the semilocal search for the defect's structures."]}}